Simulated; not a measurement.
{"formula": "V6FeSi", "space_group": "Pm-3", "property": "Bader charges", "method": {"name": "r²SCAN, with Bader's analysis of the density", "program": "our DFT code", "known_error": "In our tests on over 100 crystals, our DFT code's and VASP's mean charges of an element differed by 0.01 e in the median, and by about 0.3 e at most, in perchlorates, where our DFT code's match a calculation with all the electrons."}, "notes": ["A Bader charge is not an oxidation state: in a salt it's usually smaller, and in an alloy it also counts how the atoms share the space.", "Our own script averages the atoms' charges, and gives any maximum of the density on a bond between two like atoms of a non-metal or metalloid to those atoms.", "Electrons between the atoms, as in an electride, count as an atom's unless the density has a maximum there.", "The remaining notes are on the crystal's structure and ground state.", "r²SCAN puts the magnetic metals Cr, Fe and Co too low in energy beside many of their compounds, so one that has been made can seem unstable, most of all where that element is among its competing phases.", "r²SCAN can give a metal moments that are too large, or that the real one lacks, and can choose the wrong order."], "values": {"mean_charges_e": {"V": 0.48, "Fe": -1.4, "Si": -1.49}, "mean_basin_volumes_Å3": {"V": 11.2, "Fe": 16.0, "Si": 17.5}}, "structure": {"cell": {"a": 4.655}, "sites": [["V", "6f", 0.2461, 0, 0.5], ["Fe", "1a", 0, 0, 0], ["Si", "1b", 0.5, 0.5, 0.5]], "relaxed_in": "r²SCAN", "starting_structure": "a guess, made by putting other elements into a known structure and scaling its cell"}, "ground_state": {"method": "r²SCAN", "program": "our DFT code", "energy_above_hull_meV_per_atom": 17, "magnetic_order": "antiferromagnetic"}, "run_times": {"this_property": ["Our DFT code, r²SCAN single point with Bader charges (16 atoms, 432 k-points, spin-polarised): 30 s on 16 vCPUs (AMD EPYC)."]}}